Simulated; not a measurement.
{"formula": "CsRb2AsBr6", "space_group": "P2_1/c", "property": "orbital make-up of the electronic states", "method": {"name": "r²SCAN+rVV10, with Löwdin's projections of the states", "program": "our DFT code", "known_error": "In our tests on 61 crystals, our DFT code and VASP agreed within 0.05 eV on a centre and 1 point on a share nine times in ten, but another choice of orbitals often changes a share by 10 to 60% of itself, and typically moves a centre by 0.1 eV, or by 0.3 for an early metal's d and 0.7 for a metal's p."}, "notes": ["Our DFT code projects the states on free atoms' orbitals, made orthogonal by Löwdin's method, and our own script averages over energy, so counts and shares are approximate.", "A shell's centre is the mean energy of the middle 80% of its filled states, over all its element's atoms, and its marks are the means around their 10% and 90% points. Its count includes its share of the bonds, so a formally empty shell has one too.", "Energies are from the valence-band top, and states are counted down to −17 eV. A shell may have gaps between its marks, so its centre is a mean and needn't be a level. Weight in a distant band can pull a mark far out, and the centre too.", "The shares of the highest filled and the lowest empty state are means over any states that are degenerate with them. Those within 0.3 eV can differ, since a flatter band nearby can outweigh that state.", "The rest of the states lies in shells that aren't named, such as most elements' outer s, or in no orbital, as between the atoms. Most metals' empty p shells aren't projected on, so their neighbours' counts and shares take in part of that weight.", "The empty d shell of Cs isn't projected on, so the other atoms' shares take in part of that weight.", "These states are calculated without spin–orbit coupling, which would split Br 4p, Cs 5p and Rb 4p.", "The remaining notes are on the crystal's structure and ground state.", "The gap of a halide in r²SCAN+rVV10 is typically 25 to 35% too narrow, by our tests."], "structure": {"cell": {"a": 7.818, "b": 8.708, "c": 14.041, "beta": 128.37}, "sites": [["Cs", "2a", 0, 0, 0], ["Rb", "4e", 0.2811, 0.0843, 0.7426], ["As", "2d", 0.5, 0, 0.5], ["Br", "4e", 0.1357, 0.074, 0.2834], ["Br", "4e", 0.2678, 0.6571, 0.0467], ["Br", "4e", 0.4543, 0.2444, 0.0889]], "relaxed_in": "r²SCAN+rVV10", "starting_structure": "a calculated one from the Alexandria database"}, "values": {"filled_shells": {"Cs 5p": {"electrons_per_atom": 6.0, "centre_eV": -7.11, "lower_mark_eV": -7.2, "upper_mark_eV": -7.0}, "Rb 4p": {"electrons_per_atom": 6.0, "centre_eV": -9.46, "lower_mark_eV": -9.6, "upper_mark_eV": -9.4}, "As 4s": {"electrons_per_atom": 2.0, "centre_eV": -9.18, "lower_mark_eV": -13.9, "upper_mark_eV": -0.4}, "As 4p": {"electrons_per_atom": 2.3, "centre_eV": null, "lower_mark_eV": null, "upper_mark_eV": -3.4}, "Br 4p": {"electrons_per_atom": 5.5, "centre_eV": -1.29, "lower_mark_eV": -3.1, "upper_mark_eV": -0.5}}, "shares_within_0.3_eV_of_the_valence_band_top_percent": {"Br 4p": 82, "As 4s": 16, "the rest": 2}, "shares_within_0.3_eV_of_the_conduction_band_bottom_percent": {"As 4p": 54, "Br 4p": 32, "the rest": 15}, "shares_of_the_highest_filled_state_percent": {"Br 4p": 82, "As 4s": 16, "the rest": 2}, "shares_of_the_lowest_empty_state_percent": {"As 4p": 52, "Br 4p": 28, "the rest": 19}}, "ground_state": {"method": "r²SCAN+rVV10", "program": "our DFT code", "energy_above_hull_meV_per_atom": 68, "magnetic_order": "none"}, "notes_on_the_results": {"notes": ["Part of As 4p lies far down, among the s bands, which pull its lower mark down to −11.6 eV, and can pull its centre too, which comes out at −4.08 eV, so neither is given as a value.", "The highest energy at which Cs 5p holds most of the states is −7.00 eV, and the next band begins 3.35 eV above that. The highest energy at which Rb 4p holds most of the states is −9.25 eV, and the next band begins 2.05 eV above that."]}, "run_times": {"this_property": ["Our DFT code, r²SCAN+rVV10 single point with density of states (20 atoms, 36 k-points, 245-point k-mesh for the density of states): 30 s on 16 vCPUs (AMD EPYC)."]}}